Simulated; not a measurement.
{"material": "amorphous Ta₉₁Hf₉ oxide", "family": "optical oxide films and glasses", "design": {"base": "Ta", "second": "Hf", "second_percent": 9, "third": null, "third_percent": 0, "fourth": null, "fourth_percent": 0}, "nominal_atomic_percent": {"Hf": 2.6, "O": 71.06, "Ta": 26.34}, "method": "The learned potential PET-MAD-S 1.6 cooled 6 melts of about 99 atoms (starting temperature 4100 to 4500 K) at 91 to 99 K/ps, with its pressure corrected to DFT's, to 45% of their starting temperature, and then to 300 K in a few ps. r²SCAN+rVV10 then relaxed each glass's atoms and volume at 0 K. Springs kept the hot anions from pairing. So fast a quench leaves more disorder than a real glass has, and the composition may really crystallise or unmix. VASP then calculated the cells in r²SCAN+rVV10 at one k-point, without spin. A cell counts as relaxed if no force is over 0.15 eV/Å. A learned potential proposes how the ions follow a strain or a field, and directions in which it slides are pinned. That can leave one cell's modulus a fifth too high. The moduli are Voigt's averages, an upper bound. Neighbours are counted within 1.32 times the cation's usual distance to its three nearest anions, and their means are over the cations. The mean bond length averages each kind of bond's median. The formation energy is from the elements' crystals and molecules, whose runs had their own cutoff and k-meshes, with no correction. The electrons' responses are plain r²SCAN's. The spectrum is of independent electrons on a finer mesh, with the empty bands raised by HSE06's shift. Tauc's line is fitted where α is 30,000 to 200,000 per cm, and no gap is given where it ends well below the cells' lowest transitions. The index is at 633 nm, from ε∞ in a finite field, with that spectrum's dispersion.", "check_against_measurements": {"summary": "Against measurements on dense films and bulk glasses of oxides and oxynitrides, this method's mean error, and its root-mean-square error in a change, were: density 1% low and 5% (45 cases); Young's modulus 18% low and 21% (29 cases); index 1% high and 3% (34 cases); dielectric constant κ 3% low and 37% (76 cases); Tauc gap 13% low and 23% (31 cases, and 1 with no value). Over amorphous materials of all sorts, they were 1% high and 2% for 50 bond lengths, and 1% high and 13% for 53 coordination numbers. No formation energy or thermal conductivity was compared.", "properties": {"density": {"bar": "met", "least_change_taken_as_resolved": "12%"}, "Young's modulus": {"bar": "missed, with an error in a change of 21% (23% among films), against a bar of 11% and 64% for predicting no change", "least_change_taken_as_resolved": "26%"}, "refractive index": {"bar": "missed, with an error in a change of 4.1% among films, against a bar of 3.5% and 19% for predicting no change", "least_change_taken_as_resolved": "7%"}, "dielectric constant κ": {"bar": "missed, with an error in a change of 37% (45% among films), against a bar of 15% and 90% for predicting no change", "least_change_taken_as_resolved": "57%"}, "Tauc gap": {"bar": "missed, with an error in a change of 23%, against a bar of 9% and 39% for predicting no change", "least_change_taken_as_resolved": "26%"}, "mean bond length": {"bar": "missed, with an error in a change of 2.7% among films, against a bar of 2% and 22% for predicting no change", "least_change_taken_as_resolved": "4%"}, "mean coordination number": {"bar": "missed, with an error in a change of 13% (15% among films), against a bar of 10% and 69% for predicting no change", "least_change_taken_as_resolved": "17%"}}}, "density_g_per_cm3": {"mean": 7.7, "standard_error": 0.123, "cells": 6}, "youngs_modulus_gpa": {"mean": 100.585, "standard_error": 12.872, "cells": 5}, "refractive_index": {"mean": 2.129, "standard_error": 0.025, "cells": 4}, "static_dielectric_constant": {"mean": 20.026, "standard_error": 1.469, "cells": 4}, "tauc_gap_ev": {"mean": 4.674, "standard_error": 0.033, "cells": 4}, "mean_coordination": {"mean": 5.698, "standard_error": 0.093, "cells": 6}, "mean_bond_length_angstrom": {"mean": 1.975, "standard_error": 0.008, "cells": 6}, "formation_energy_ev_per_atom": {"mean": -3.076, "standard_error": 0.008, "cells": 6}, "reuss_lower_bound_on_youngs_modulus_gpa": 90.613, "neighbours": {"Hf": {"O": {"number": 6.062, "median_distance_angstrom": 2.086}}, "O": {"Hf": {"number": 0.23, "median_distance_angstrom": 2.086}, "Ta": {"number": 2.092, "median_distance_angstrom": 1.963}}, "Ta": {"O": {"number": 5.66, "median_distance_angstrom": 1.963}}}, "spectrum": {"note": "Near and below the gap it includes the defect states that so fast a quench leaves.", "photon_energy_ev": [3.7, 4.2, 4.7, 5.2, 5.7, 6.2, 6.7, 7.2, 7.7], "epsilon_2": [0.0, 0.0, 0.058, 0.962, 3.036, 5.042, 5.763, 5.665, 5.137]}, "notes_on_the_results": {"remarks": ["Cell 1 gave no elastic constants. They came out unstable, which this method's noise can cause.", "HSE06's highest filled and lowest empty levels at Γ, which may be a defect's, lie 4.50, 4.52, 4.76, 4.36 eV apart in the cells. It puts the six levels on each side of the gap 1.06 eV further apart, on average, than r²SCAN does.", "Tauc's line is fitted to the cells' mean r²SCAN spectrum of independent electrons, raised by that much, where α is 30,000 to 200,000 cm⁻¹. α first reaches 10,000 cm⁻¹ at 4.80 eV and 100,000 cm⁻¹ at 5.25 eV.", "The cells' own indices are 2.124, 2.193, 2.070, 2.127, and those cells' mean density is 7.812 g/cm³."]}, "run_times": ["melt and quench on the learned potential PET-MAD-S 1.6 (with VASP's single points, to correct its pressure), 6 runs (97 to 100 atoms): 2,884 to 7,068 s each on 4 vCPUs (AMD EPYC, Intel Xeon).", "r²SCAN+rVV10 relaxation in VASP, 6 runs (97 to 100 atoms): 378 to 1,340 s each on 16 vCPUs (AMD EPYC).", "r²SCAN response to a field in VASP, 4 runs (97 to 100 atoms): 1,518 to 2,624 s each on 16 vCPUs (AMD EPYC).", "r²SCAN response to a field in VASP (again, by damped steps, as the Born charges had missed their sum rule) (100 atoms): 3,429 s on 16 vCPUs (AMD EPYC).", "r²SCAN+rVV10 force constants in VASP, 4 runs (97 to 100 atoms): 448 to 816 s each on 16 vCPUs (AMD EPYC).", "r²SCAN+rVV10 elastic constants in VASP, with no result: 831 s on 16 vCPUs (Intel Xeon).", "HSE06 levels in VASP, 4 runs (97 to 100 atoms): 226 to 358 s each on 16 vCPUs (AMD EPYC).", "r²SCAN optical spectrum in VASP, 4 runs (97 to 100 atoms): 769 to 919 s each on 16 vCPUs (AMD EPYC).", "r²SCAN+rVV10 elastic constants in VASP, 5 runs (97 to 100 atoms): 601 to 1,476 s each on 16 vCPUs (AMD EPYC)."]}